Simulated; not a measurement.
{"step": "(CH3)2NNH2* → N(CH3)2* + NH2*", "covered_by": "CH2CHCHCH2*, 2 in the cell, or 2.0 a nm²", "face": "Ru(0001)", "about": "Part of a network of reactions for the thermal atomic layer deposition of Ru on itself. The slab was cut from the crystal at rev-vdW-DF2's lattice (a = 2.711, c = 4.276 Å), and is 6.4 Å thick, with its lowest 50% of atoms held. In rev-vdW-DF2's tests of this slab with Cl, CO and an adatom, a finer k-mesh than the energies' moved an energy of adsorption by up to 0.01 eV (0.5%), a wider cell (where the site was the same) by 0.01 eV (0.6%), and more held layers by 0.07 eV (3.3%), where the percentages are of those energies' mean size.", "method": "Plane-wave PAW DFT in our DFT code. rev-vdW-DF2 made the structures and vibrations, from starts that learned potentials proposed, and r²SCAN+rVV10, optB88-vdW and RPBE are single points on those structures. optB88-vdW is close kin to rev-vdW-DF2, so their agreement shows little. RPBE has no dispersion, so it binds large fragments too weakly, to the slab and to each other. A star marks what is adsorbed. Energies are electronic, with no zero-point energy unless they say so. PET-MAD ran with D3 dispersion. The slab is Ru64, with its lowest 32 atoms held, in a cell of 1.02 nm² by 22.5 Å, with a dipole correction. Its k-mesh is 2×2 shifted for structures and 3×3 shifted for energies, which are extrapolated from a Gaussian smearing of 0.2 eV. Each energy had a search for lower electronic states. rev-vdW-DF2's also tested for a magnet, and the other methods have spin only where it found one. In a bond or a structure the slab's atoms are marked (s) and the layer's (l), and z is from the slab's highest atom under the layer alone. Atoms count as bonded within 1.22 times the sum of their covalent radii plus 0.1 Å, and hollows of different stacking aren't told apart. Wavenumbers are with the slab held still, so by the reduced mass the stretch of a bond to one of its atoms is too low, by up to about half where that atom is much the lighter. The layer is held still too, so the stretch of a heavy atom's bond to one of its light atoms can be several times too low. The layer's copies are spectators, and whatever the equation names is added to them. Every structure has that same count, which stay whole on the slab but are arranged anew, and its energy is taken against the layer alone, as its own search arranged it, which needn't be the lowest way. What is added can squeeze the spectators into the rest of a small cell, which can cost more than on a wide face at this coverage. Only a metal atom that is added, bare or in a complex, may bond to spectators, and not if one of its ligands is their like. Any other bond to one counts as another species, and so as another step. Whether such a layer would form, or last at a process's temperature, isn't tested here. Each reactant and product is at its lowest found, in a cell of its own with the whole layer.", "the_layer_alone_in_rev-vdW-DF2": {"copies_by_their_bonds": {"C to 1 Ru (×2); C to 2 Ru; C to 3 Ru": 2}}, "search": "The learned potential PET-MAD began 18 scans and 40 guesses with the bonds half made, tried tops in 64 further arrangements of the spectators, and refined the lowest. DFT tried 3 of its lowest paths, and a lower one may exist. Moves between sites, of the spectators too, are taken to be faster than the step.", "known_errors": ["Against 15 barriers of small molecules on Ru, Rh, Ir and NiAl, derived from measurements (three are those of functionals that match molecular beams, one of them RPBE), the mean absolute error was 0.41 eV (46% of the mean size) in rev-vdW-DF2, 0.50 (55%) in r²SCAN+rVV10, 0.35 (39%) in optB88-vdW and 0.16 (18%) in RPBE. On average rev-vdW-DF2 put the 7 from the gas 0.56 eV (77%) too low, the 5 splittings on the surface 0.29 eV (31%) too low and the 3 recombinations 0.28 eV (22%) too high. In rev-vdW-DF2, 29 differences between them of over 0.2 eV (0.87 on average) were 58% off, and 86% had the right sign. So rev-vdW-DF2 missed our pass mark (0.2 eV and 25%, with differences under 50% off and 85% right in sign). RPBE met it. Trends between faces are barely tested. No measured case had a halogen, a precursor or a large ligand, or was on Mo or a silicide.", "That check is of clean faces. Among spectators only two values were checked, water's binding among O on Ru and CO's barrier to burning among O on Rh (with 0.44 of a layer, against the measured 0.5), and the mean absolute error was 0.18 eV (20% of the mean size) in rev-vdW-DF2, 0.33 (37%) in r²SCAN+rVV10, 0.18 (21%) in optB88-vdW and 0.27 (30%) in RPBE. These are too few for a pass.", "A lower arrangement may exist. A fragment that is no step's reactant has seldom had such a start.", "Of 161 random states and tops on covered faces, a search twice as long from another seed found one lower by over 0.1 eV for 29 (18%), by 1.12 eV at most, and only a higher one for 25. It found one for 1 of the 2 that had none.", "In 14 random cases with no spin in the narrower cells, VASP's r²SCAN+rVV10 gave the saddles' heights over their two ends within 0.008 eV of this program's on average (1.0% of their mean size), and 0.04 eV at worst."], "outcome": "The top is a saddle that was converged on DFT's forces, with a negative curvature along its mode. DFT relaxations from its two sides gave the structures before and after it. Those could stop at 0.05 eV/Å, so either may be a shelf and no true minimum.", "top_above_the_reactants_eV": {"covered": {"rev-vdW-DF2": 0.28, "r²SCAN+rVV10": 0.36, "optB88-vdW": 0.23, "RPBE": 0.3, "range": "0.13 eV, 44% of their mean size (0.13 eV without RPBE)"}, "clean": {"rev-vdW-DF2": 0.34, "r²SCAN+rVV10": 0.44, "optB88-vdW": 0.3, "RPBE": 0.34}}, "top_above_the_free_molecule_eV": {"covered": {"rev-vdW-DF2": -0.92, "r²SCAN+rVV10": -0.98, "optB88-vdW": -1.08, "RPBE": 0.53, "range": "1.61 eV, 183% of their mean size (0.16 eV without RPBE)", "signs": "differ, but only by RPBE's"}, "clean": {"rev-vdW-DF2": -1.47, "r²SCAN+rVV10": -1.63, "optB88-vdW": -1.51, "RPBE": -0.15}}, "rise_of_the_top_from_the_clean_face_eV": {"rev-vdW-DF2": 0.55, "r²SCAN+rVV10": 0.64, "optB88-vdW": 0.43, "RPBE": 0.67, "range": "0.24 eV, 42% of their mean size (0.21 eV without RPBE)", "signs": "agree"}, "rates": {"about": "By transition-state theory, at kT/h over the highest in free energy of the top and the two sides, with no tunnelling, diffusion or count of equivalent paths. Where two fragments meet, a constant is per site, and is to be multiplied by both coverages. The adsorbate's atoms vibrate harmonically on a rigid slab, with imaginary modes and those under 50 cm⁻¹ raised to that, which understates the entropy of what is loosely bound. They leave out the layer's own vibrations and the entropy of its arrangements. The products apart have no energy here, so no rise to them is counted.", "°C": [200, 300, 400], "forward": {"rev-vdW-DF2_zero_point_change_to_the_top_eV": -0.09, "rev-vdW-DF2_prefactor_over_the_top_at_300_°C_per_s": "7.9e+12", "log10_rate_constant_per_s": {"rev-vdW-DF2": [10.8, 11.2, 11.5], "r²SCAN+rVV10": [9.9, 10.5, 10.9], "optB88-vdW": [11.4, 11.7, 11.9], "RPBE": [10.6, 11.1, 11.4], "range": [1.5, 1.2, 1.0], "range_without_RPBE": [1.5, 1.2, 1.0]}}, "from_the_gas": {"about": "Of an ideal gas that is trapped at every collision, and then either leaves or takes this step, on 15 sites a nm². It assumes a free way to where the path begins, which may be a ready hole in the layer, so the real chance may be orders of magnitude lower.", "collisions_per_site_and_s_at_10_Pa": [10000.0, 9500.0, 8700.0], "log10_chance_per_collision_if_the_way_in_is_free": {"rev-vdW-DF2": [0.0, 0.0, 0.0], "r²SCAN+rVV10": [0.0, 0.0, 0.0], "optB88-vdW": [0.0, 0.0, 0.0], "RPBE": [-10.5, -9.5, -8.7], "range": [10.5, 9.5, 8.7], "range_without_RPBE": [0.0, 0.0, 0.0]}}}, "in_rev-vdW-DF2": {"apart": {"(CH3)2NNH2*": "N to 1 Ru (×2)", "NH2*": "N to 2 Ru"}, "along_the_path": {"before": {"eV_against_the_top_on_the_structures_mesh": -0.28, "parting_N5–N10_Å": 1.48, "bonded": "N to 1 Ru (×2)"}, "top": {"eV_against_the_top_on_the_structures_mesh": 0.0, "parting_N5–N10_Å": 1.84, "bonded": "N to 1 Ru (×2)"}, "after": {"eV_against_the_top_on_the_structures_mesh": -1.56, "parting_N5–N10_Å": 3.42, "bonded": "N to 2 Ru (×2)"}}, "at_the_top": {"bonds_to_the_slab_Å": {"N5–Ru(s)": [2.15], "N10–Ru(s)": [2.04]}, "own_bonds_Å": {"C1–N5": 1.46, "N5–C6": 1.46}, "bader_charge_e": -0.12, "bader_charges_e": {"C1": 0.3, "N5": -0.74, "C6": 0.3, "N10": -0.78}, "work_function_eV": {"the_layer_alone": 3.98, "with_it": 3.24}, "wavenumbers_cm-1": "415i 73 116 136 213 220 269 280 337 353 456 491 548 839 871 906 992 1049 1099 1147 1174 1356 1375 1386 1403 1410 1423 1446 2854 2863 2924 2937 2952 2954 3285 3395", "to_the_nearest_spectators_Å": ["H4–H(l) 2.24", "H7–H(l) 2.31"], "structure_Å": "C1 0.00 0.00 2.96; H2 -0.13 -0.41 3.99; H3 0.45 1.01 3.03; H4 -0.98 0.10 2.46; N5 0.86 -0.86 2.16; C6 2.07 -1.22 2.90; H7 2.62 -2.00 2.35; H8 2.74 -0.34 2.96; H9 1.83 -1.56 3.93; N10 -0.07 -2.44 2.03; H11 0.51 -3.08 2.59; H12 -0.93 -2.21 2.55; Ru(s) 1.04 -0.48 0.05; Ru(s) -0.29 -2.78 0.03; H(l) -1.85 2.16 2.55; H(l) 4.54 -3.25 2.71"}}, "notes": ["In RPBE the reactant lies above the free molecule at this structure, so barriers and rates from that state mean little there."], "doubts": ["The barrier to getting through the layer from the gas has no estimate here, and may be what limits this step."], "run_times": ["a search for a fragment's layers with the learned potential PET-MAD (124 atoms): 1,649 s on 16 vCPUs (AMD EPYC).", "anneals by molecular dynamics, and relaxations with a learned potential, and not DFT (84 atoms): 85 s on one shared H100.", "relaxations with a learned potential, and not DFT (84 atoms): 1 s on one shared H100.", "rev-vdW-DF2 relaxation of a slab in our DFT code, 4 runs (84 atoms): 66 to 121 s each on 16 vCPUs (AMD EPYC).", "rev-vdW-DF2 single point on a slab in our DFT code, with a search for lower electronic states, 4 runs (84 to 96 atoms): 41 to 842 s each on 16 vCPUs (AMD EPYC, Intel Xeon).", "a search for a fragment's poses with the learned potential PET-MAD (76 atoms): 376 s on 16 vCPUs (AMD EPYC).", "a search for a step's saddles with the learned potential PET-MAD, 2 runs (76 to 96 atoms): 969 to 1,378 s each on 16 vCPUs (AMD EPYC, Intel Xeon).", "a search for a fragment's poses among spectators with the learned potential PET-MAD (96 atoms): 421 s on 16 vCPUs (Intel Xeon).", "rev-vdW-DF2 search for a saddle and its ends in our DFT code, with the learned potential PET-MAD choosing the steps (96 atoms): 993 s on 16 vCPUs (AMD EPYC).", "r²SCAN+rVV10 single point on a slab in our DFT code, with a search for lower electronic states, 2 runs (84 to 96 atoms): 178 to 284 s each on 16 vCPUs (AMD EPYC, Intel Xeon).", "optB88-vdW single point on a slab in our DFT code, with a search for lower electronic states, 2 runs (84 to 96 atoms): 76 to 116 s each on 16 vCPUs (AMD EPYC, Intel Xeon).", "RPBE single point on a slab in our DFT code, with a search for lower electronic states, 2 runs (84 to 96 atoms): 48 to 71 s each on 16 vCPUs (AMD EPYC, Intel Xeon).", "rev-vdW-DF2 force constants of an adsorbate by finite differences in our DFT code, 2 runs (96 atoms): 567 to 622 s each on 16 vCPUs (Intel Xeon)."]}